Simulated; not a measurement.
{"formula": "C7H8ClNO", "space_group": "P2_1/c", "property": "orbital make-up of the electronic states", "method": {"name": "r²SCAN+rVV10, with Löwdin's projections of the states", "program": "our DFT code", "known_error": "In our tests on 61 crystals, our DFT code and VASP agreed within 0.05 eV on a centre and 1 point on a share nine times in ten, but another choice of orbitals often changes a share by 10 to 60% of itself, and typically moves a centre by 0.1 eV, or by 0.3 for an early metal's d and 0.7 for a metal's p."}, "notes": ["Our DFT code projects the states on free atoms' orbitals, made orthogonal by Löwdin's method, and our own script averages over energy, so counts and shares are approximate.", "A shell's centre is the mean energy of the middle 80% of its filled states, over all its element's atoms, and its marks are the means around their 10% and 90% points. Its count includes its share of the bonds, so a formally empty shell has one too.", "Energies are from the valence-band top, and states are counted down to −12 eV. A shell may have gaps between its marks, so its centre is a mean and needn't be a level. Weight in a distant band can pull a mark far out, and the centre too.", "The shares of the highest filled and the lowest empty state are means over any states that are degenerate with them. Those within 0.3 eV can differ, since a flatter band nearby can outweigh that state.", "The rest of the states lies in shells that aren't named, such as most elements' outer s, or in no orbital, as between the atoms.", "The remaining notes are on the crystal's structure and ground state.", "In a crystal of molecules, the gap in r²SCAN+rVV10 was typically 35 to 45% narrower than by G₀W₀ in our tests."], "caution": "Some of these results are doubtful; see the notes after them.", "structure": {"cell": {"a": 8.291, "b": 6.751, "c": 13.052, "beta": 103.61}, "sites": [["C", "4e", 0.003, 0.1396, 0.3851], ["C", "4e", 0.1874, 0.1295, 0.4206], ["C", "4e", 0.2158, 0.0896, 0.232], ["C", "4e", 0.2881, 0.1198, 0.3387], ["C", "4e", 0.3164, 0.0755, 0.1617], ["C", "4e", 0.4456, 0.6226, 0.201], ["C", "4e", 0.4601, 0.1355, 0.3724], ["H", "4e", 0.0379, 0.7238, 0.1876], ["H", "4e", 0.043, 0.4876, 0.1308], ["H", "4e", 0.0483, 0.7003, 0.0519], ["H", "4e", 0.0825, 0.0766, 0.2019], ["H", "4e", 0.2712, 0.0462, 0.0781], ["H", "4e", 0.3118, 0.6329, 0.1823], ["H", "4e", 0.438, 0.5906, 0.3545], ["H", "4e", 0.4804, 0.6596, 0.0455], ["O", "4e", 0.2591, 0.121, 0.5132], ["N", "4e", 0.4811, 0.0948, 0.1969], ["Cl", "4e", 0.2268, 0.6144, 0.4033]], "relaxed_in": "r²SCAN+rVV10", "starting_structure": "a measured one from the Crystallography Open Database"}, "values": {"filled_shells": {"C 2p": {"electrons_per_atom": 2.8, "centre_eV": -5.01, "lower_mark_eV": -9.6, "upper_mark_eV": -1.6}, "H 1s": {"electrons_per_atom": 0.6, "centre_eV": -5.54, "lower_mark_eV": -9.9, "upper_mark_eV": -3.3}, "O 2p": {"electrons_per_atom": 4.6, "centre_eV": -3.07, "lower_mark_eV": -6.5, "upper_mark_eV": -0.2}, "N 2p": {"electrons_per_atom": 3.4, "centre_eV": -6.73, "lower_mark_eV": -11.1, "upper_mark_eV": -2.5}, "Cl 3p": {"electrons_per_atom": 5.7, "centre_eV": -0.24, "lower_mark_eV": -0.5, "upper_mark_eV": -0.1}}, "shares_within_0.3_eV_of_the_valence_band_top_percent": {"Cl 3p": 71, "O 2p": 17, "C 2p": 8, "H 1s": 1, "N 2p": 1, "the rest": 2}, "shares_within_0.3_eV_of_the_conduction_band_bottom_percent": {"C 2p": 65, "N 2p": 16, "O 2p": 13, "H 1s": 2, "Cl 3p": 1, "the rest": 3}, "shares_of_the_highest_filled_state_percent": {"Cl 3p": 66, "O 2p": 20, "C 2p": 11, "N 2p": 1, "the rest": 2}, "shares_of_the_lowest_empty_state_percent": {"C 2p": 67, "N 2p": 14, "O 2p": 13, "H 1s": 2, "Cl 3p": 1, "the rest": 3}}, "ground_state": {"method": "r²SCAN+rVV10", "program": "our DFT code", "energy_above_hull_meV_per_atom": 220, "magnetic_order": "none"}, "notes_on_the_results": {"notes": ["What a shell has below the lowest energy that is counted, as in the 2s bands of N, O and F, is left out, so its count can be short. That limit may run through a band here, so the marks and centres of N 2p may depend on it.", "The remaining notes are on the crystal's structure and ground state.", "Its volume ends 8% smaller than in the measured structure from which it began. The calculation leaves out thermal and zero-point expansion."]}, "run_times": {"this_property": ["Our DFT code, r²SCAN+rVV10 single point with density of states (72 atoms, 36 k-points, 280-point k-mesh for the density of states): 3.2 min on 16 vCPUs (Intel Xeon)."]}}